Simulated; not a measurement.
{"material": "amorphous Al₁O₁.₂₉N₀.₁₄ on monolayer MoS₂", "family": "amorphous insulators on monolayer channels", "design": {"channel": "MoS2", "host": "Al", "guest": null, "share": 0.1, "nitrogen": 0.1}, "what": "one periodic stack of amorphous Al₁O₁.₂₉N₀.₁₄ and monolayer MoS₂, with two interfaces", "formula": "Al57Mo12H8N9O76S24", "method": "A stack is periodic, with one perfect trigonal prismatic sheet of 12 formula units between the two faces of a film of the insulator. The film was melted and quenched alone by the learned potential PET-MAD, with every mass set to 25 u, and four hydrogens on each face, which extra anions balance (two H₂O in an oxide). Restraints kept it within 21 Å, the anions apart, and each hydrogen on an anion near its face. That potential, with D3's dispersion, laid the sheet on the film and set the stack's height. Then r²SCAN+rVV10 relaxed its atoms for up to about eight steps at Γ, and r²SCAN at one other k-point lined up the sheet and the film's middle by the potentials at their atoms. The insulator's edges are medians over 6 cells of the glass alone, which PET-MAD quenched and r²SCAN relaxed. They are from PBE0 with 1/ε∞ of exact exchange, in one snapshot of PET-MAD's zero-point and 300 K vibrations. The sheet is cut from the 2H crystal, as r²SCAN+rVV10 relaxes that. Its edges are the free sheet's in HSE06, each moved as spin–orbit coupling moves r²SCAN's. The code is our DFT code, but for the crystal, the spin–orbit shifts and the glass's ε∞, which are VASP's.", "check_against_measurements": {"summary": "This method failed its check, against 20 barriers for holes by photoemission on MoS₂ and WS₂ of one or more layers. A change of insulator was 1.31 eV off (root mean square), where 0.5 was allowed and predicting no change gives 1.28. The values were 1.0 eV off, and the worst, one each of TiO₂ and ZnO, 2.5 eV. Three changes of channel on silica were 0.95 eV off, against 0.57. Six conduction edges by internal photoemission were from 0.4 eV too low to 1.4 eV too high. These figures are from before hydrogen was tethered to the anions in the melt. The channel's gap, which the barrier for electrons subtracts, is unchecked, as are the density, the permittivity and the bonds.", "properties": {}}, "caveats": ["The barriers rest on the dipoles of the film's faces, which the potential and the assumed amount of hydrogen set, and the standard errors leave that out. The potential feels no long-range field, and nothing keeps a film unpolarised. So a stack's barriers are for the film's middle, between faces whose own can differ by 2 eV. An insulator that is grown on a sheet may meet it quite differently, and its screening of the sheet's gap isn't included.", "A stack has a gap if r²SCAN gives it over 0.3 eV at its one k-point. The others are averaged in, and the mean is unsound if they are the majority.", "By our own rule, a cell is partly crystallised if its cations' strongest Bragg peak is over half a perfect crystal's. Glassy ones have 0.15 to 0.4 of it, and some lie between.", "The hybrid's gaps of these glasses can miss those of real films by about 2 eV either way. Silica's is 9.9 eV against a measured 8.9 (Afanas'ev and Stesmans, 2000).", "The quick quench leaves defects in some films, such as molecules of water, or silicon with under four anions."], "against_photoemission": "This very pair wasn't compared. In the check's Al₂O₃ on monolayer MoS₂, the insulator's conduction edge over the channel's valence edge is 0.31 eV above one group's measured value, and the barrier for holes is 0.61 eV below one group's measured value. In the check's Al₂O₃ on multilayer MoS₂, the barrier for holes is within 0.1 eV of the median of 2 series of measurements (whose values span 0.0 eV). Nitrogen moves the valence edge, and this design may miss by another amount.", "this_stack": {"electron_barrier_ev": 2.12, "hole_barrier_ev": 2.271, "r2scan_gap_at_one_k_point_ev": 1.843}, "mean_of_all_stacks": {"electron_barrier_ev": 2.194, "hole_barrier_ev": 2.197, "percent_with_a_gap": 100.0}, "partly_crystallised": false, "strongest_bragg_peak_of_the_cations": 0.187, "closest_pair_across_without_hydrogen": {"atoms": "S–O", "angstrom": 2.92}, "hydrogens_on_no_anion": 0, "oxygens_with_two_or_more_hydrogens": 0, "quench_ps": 14.4, "structure_from_learned_potential": {"lattice_angstrom": [[11.0, 0.0, 0.0], [-5.5, 9.526, 0.0], [0.0, 0.0, 26.762]], "sites_fractional": [["Mo", 0.1796, 0.6761, 0.0526], ["S", 0.8469, 0.3437, 0.9944], ["S", 0.8457, 0.3425, 0.1105], ["Mo", 0.3469, 0.0097, 0.0528], ["S", 0.013, 0.6761, 0.9944], ["S", 0.0138, 0.6771, 0.1106], ["Mo", 0.1783, 0.1758, 0.0534], ["S", 0.8447, 0.8423, 0.9944], ["S", 0.8462, 0.844, 0.1107], ["Mo", 0.3462, 0.5129, 0.0536], ["S", 0.0136, 0.1771, 0.9946], ["S", 0.0113, 0.1762, 0.1108], ["Mo", 0.5131, 0.8428, 0.0527], ["S", 0.1801, 0.5098, 0.9947], ["S", 0.178, 0.5103, 0.1111], ["Mo", 0.5148, 0.3434, 0.0537], ["S", 0.1798, 0.0101, 0.9949], ["S", 0.1783, 0.008, 0.1107], ["Mo", 0.6787, 0.6767, 0.053], ["S", 0.3483, 0.3462, 0.9973], ["S", 0.3462, 0.345, 0.1108], ["Mo", 0.8458, 0.0097, 0.0523], ["S", 0.5124, 0.6765, 0.9949], ["S", 0.5135, 0.6782, 0.1114], ["Mo", 0.6799, 0.1761, 0.052], ["S", 0.3466, 0.843, 0.9946], ["S", 0.3461, 0.8429, 0.1108], ["Mo", 0.8464, 0.51, 0.0528], ["S", 0.5128, 0.1773, 0.9946], ["S", 0.5151, 0.1756, 0.1106], ["Mo", 0.0119, 0.8423, 0.0524], ["S", 0.679, 0.51, 0.9951], ["S", 0.6807, 0.5111, 0.1114], ["Mo", 0.0131, 0.3434, 0.0526], ["S", 0.679, 0.0088, 0.9942], ["S", 0.6799, 0.0104, 0.1103], ["O", 0.4317, 0.0711, 0.3694], ["Al", 0.2719, 0.912, 0.3382], ["Al", 0.4981, 0.9993, 0.5901], ["Al", 0.2445, 0.6764, 0.2994], ["O", 0.6734, 0.8588, 0.6428], ["O", 0.6441, 0.9939, 0.5661], ["Al", 0.3107, 0.8817, 0.4938], ["O", 0.8323, 0.0641, 0.7653], ["Al", 0.7647, 0.3365, 0.4967], ["Al", 0.8198, 0.0951, 0.3492], ["O", 0.3769, 0.4405, 0.7135], ["Al", 0.6684, 0.0358, 0.4581], ["Al", 0.2298, 0.122, 0.4741], ["O", 0.6321, 0.3676, 0.5308], ["O", 0.6865, 0.8494, 0.8524], ["O", 0.4618, 0.3925, 0.3719], ["O", 0.8946, 0.889, 0.4823], ["Al", 0.2765, 0.7438, 0.5983], ["O", 0.3331, 0.1914, 0.529], ["O", 0.3734, 0.1955, 0.4335], ["Al", 0.0851, 0.8835, 0.6417], ["N", 0.9371, 0.4863, 0.4932], ["O", 0.4677, 0.6655, 0.4083], ["O", 0.9422, 0.0293, 0.6721], ["Al", 0.4431, 0.3652, 0.862], ["Al", 0.8567, 0.9605, 0.816], ["O", 0.3777, 0.6798, 0.8269], ["O", 0.9957, 0.0936, 0.8476], ["O", 0.908, 0.6698, 0.2223], ["O", 0.1839, 0.0128, 0.3575], ["Al", 0.5533, 0.1891, 0.681], ["O", 0.1413, 0.1352, 0.7449], ["O", 0.4769, 0.9908, 0.4651], ["O", 0.1968, 0.4553, 0.5211], ["O", 0.552, 0.3052, 0.8439], ["Al", 0.7528, 0.326, 0.3765], ["O", 0.3839, 0.7033, 0.2629], ["Al", 0.0863, 0.9538, 0.7661], ["Al", 0.5315, 0.6655, 0.842], ["Al", 0.5442, 0.1059, 0.3141], ["O", 0.959, 0.0802, 0.3279], ["O", 0.8397, 0.5123, 0.5989], ["Al", 0.2199, 0.4653, 0.6987], ["Al", 0.9045, 0.4752, 0.7702], ["Al", 0.5092, 0.5266, 0.416], ["Al", 0.2889, 0.0912, 0.2563], ["O", 0.4586, 0.4808, 0.4798], ["O", 0.7572, 0.5085, 0.7771], ["O", 0.1465, 0.3859, 0.8508], ["N", 0.3244, 0.9183, 0.5596], ["O", 0.1933, 0.9452, 0.4761], ["O", 0.5095, 0.7634, 0.7236], ["O", 0.1041, 0.971, 0.263], ["Al", 0.0271, 0.1048, 0.6133], ["O", 0.2817, 0.2373, 0.8939], ["O", 0.2569, 0.7136, 0.4694], ["O", 0.6117, 0.8535, 0.4814], ["O", 0.3566, 0.2327, 0.3015], ["Al", 0.805, 0.8356, 0.6632], ["O", 0.0115, 0.2555, 0.5943], ["Al", 0.8608, 0.667, 0.3768], ["O", 0.3829, 0.0104, 0.2815], ["O", 0.837, 0.1296, 0.4915], ["O", 0.5926, 0.6282, 0.7858], ["O", 0.6172, 0.0666, 0.6992], ["O", 0.682, 0.7243, 0.5533], ["Al", 0.3967, 0.7755, 0.7685], ["Al", 0.1941, 0.5381, 0.8114], ["O", 0.1166, 0.5987, 0.5706], ["Al", 0.0212, 0.4573, 0.3638], ["Al", 0.8607, 0.8275, 0.5518], ["O", 0.4176, 0.4401, 0.5747], ["Al", 0.3238, 0.0846, 0.5798], ["O", 0.9109, 0.8077, 0.6211], ["O", 0.1242, 0.509, 0.3128], ["O", 0.0987, 0.1461, 0.4523], ["O", 0.4994, 0.5338, 0.8822], ["Al", 0.4756, 0.3729, 0.5283], ["Al", 0.6219, 0.3261, 0.786], ["O", 0.9164, 0.7844, 0.3234], ["O", 0.7585, 0.2837, 0.7728], ["Al", 0.8328, 0.1326, 0.5577], ["Al", 0.3349, 0.1864, 0.3675], ["Al", 0.5279, 0.381, 0.3116], ["Al", 0.01, 0.8229, 0.4721], ["Al", 0.5956, 0.8168, 0.5477], ["Al", 0.1387, 0.7433, 0.7065], ["N", 0.9032, 0.8463, 0.7843], ["N", 0.4987, 0.1601, 0.6137], ["O", 0.9695, 0.7501, 0.5335], ["O", 0.8717, 0.5074, 0.3684], ["Al", 0.3282, 0.2702, 0.7473], ["Al", 0.0107, 0.7785, 0.2682], ["Al", 0.1633, 0.2293, 0.8465], ["O", 0.1455, 0.5093, 0.4143], ["O", 0.7128, 0.6767, 0.7021], ["N", 0.5219, 0.9805, 0.7939], ["Al", 0.6791, 0.3267, 0.5927], ["O", 0.3204, 0.3217, 0.809], ["N", 0.4649, 0.2068, 0.7394], ["O", 0.3118, 0.7799, 0.3602], ["Al", 0.5623, 0.8908, 0.6757], ["O", 0.3564, 0.1656, 0.1998], ["Al", 0.8584, 0.5083, 0.6631], ["Al", 0.6581, 0.8001, 0.4245], ["O", 0.4117, 0.704, 0.557], ["Al", 0.1143, 0.5277, 0.4799], ["O", 0.2497, 0.5864, 0.7481], ["Al", 0.4924, 0.1325, 0.431], ["O", 0.7045, 0.3477, 0.6644], ["O", 0.6958, 0.6577, 0.4055], ["N", 0.7655, 0.9888, 0.4081], ["O", 0.1608, 0.7755, 0.6406], ["O", 0.9022, 0.0079, 0.5679], ["Al", 0.7703, 0.6738, 0.767], ["O", 0.1527, 0.7722, 0.2945], ["O", 0.9966, 0.7491, 0.4167], ["O", 0.1666, 0.0552, 0.613], ["O", 0.228, 0.5273, 0.6381], ["O", 0.6274, 0.2938, 0.3257], ["O", 0.617, 0.5272, 0.2759], ["O", 0.0902, 0.8797, 0.7075], ["Al", 0.9897, 0.1427, 0.7246], ["Al", 0.9594, 0.5897, 0.5487], ["N", 0.9794, 0.5736, 0.7122], ["O", 0.4287, 0.8638, 0.6364], ["O", 0.6668, 0.0581, 0.3171], ["Al", 0.6931, 0.1023, 0.7613], ["N", 0.6793, 0.2371, 0.4375], ["O", 0.0312, 0.5229, 0.8154], ["Al", 0.3818, 0.5391, 0.5335], ["O", 0.8842, 0.2803, 0.3645], ["O", 0.7713, 0.258, 0.5585], ["Al", 0.5317, 0.6128, 0.723], ["Al", 0.3779, 0.0195, 0.7726], ["O", 0.2993, 0.8462, 0.7399], ["Al", 0.3099, 0.6762, 0.41], ["Al", 0.9179, 0.049, 0.4561], ["O", 0.2324, 0.0003, 0.8026], ["Al", 0.0272, 0.9751, 0.3233], ["Al", 0.1284, 0.4413, 0.5844], ["O", 0.0624, 0.3164, 0.7119], ["H", 0.3467, 0.2414, 0.1868], ["H", 0.4579, 0.798, 0.2574], ["H", 0.5772, 0.5859, 0.2689], ["H", 0.81, 0.6121, 0.2307], ["H", 0.2652, 0.2255, 0.9294], ["H", 0.5307, 0.9806, 0.8318], ["H", 0.6949, 0.882, 0.8865], ["H", 0.0543, 0.3653, 0.8619]]}, "structure_after_r2scan": {"lattice_angstrom": [[11.0, 0.0, 0.0], [-5.5, 9.526, 0.0], [0.0, 0.0, 26.762]], "sites_fractional": [["Mo", 0.235, 0.6966, 0.0485], ["S", 0.9022, 0.3635, 0.9904], ["S", 0.9019, 0.3633, 0.1071], ["Mo", 0.4021, 0.0302, 0.0486], ["S", 0.068, 0.6954, 0.9899], ["S", 0.0688, 0.6971, 0.1069], ["Mo", 0.235, 0.1965, 0.0489], ["S", 0.9004, 0.8626, 0.9899], ["S", 0.9023, 0.8631, 0.1069], ["Mo", 0.4022, 0.5312, 0.0489], ["S", 0.0683, 0.1968, 0.9906], ["S", 0.0684, 0.1963, 0.1072], ["Mo", 0.5686, 0.8636, 0.0489], ["S", 0.2356, 0.53, 0.9902], ["S", 0.235, 0.5307, 0.1072], ["Mo", 0.5695, 0.3634, 0.0494], ["S", 0.2353, 0.0302, 0.9902], ["S", 0.233, 0.0272, 0.1062], ["Mo", 0.735, 0.6965, 0.0488], ["S", 0.4039, 0.3648, 0.9918], ["S", 0.4019, 0.3643, 0.1071], ["Mo", 0.9018, 0.0297, 0.0486], ["S", 0.5686, 0.6975, 0.9905], ["S", 0.5688, 0.6973, 0.1074], ["Mo", 0.7352, 0.1967, 0.0486], ["S", 0.4024, 0.8635, 0.9903], ["S", 0.4013, 0.8634, 0.1071], ["Mo", 0.902, 0.5301, 0.0488], ["S", 0.5688, 0.1974, 0.9904], ["S", 0.5686, 0.1957, 0.1073], ["Mo", 0.0674, 0.8621, 0.0479], ["S", 0.7349, 0.5296, 0.9905], ["S", 0.7361, 0.5305, 0.1075], ["Mo", 0.0688, 0.3635, 0.0488], ["S", 0.735, 0.0295, 0.9902], ["S", 0.7356, 0.0303, 0.1071], ["O", 0.4199, 0.0665, 0.3699], ["Al", 0.26, 0.9096, 0.3382], ["Al", 0.4844, 0.9931, 0.5918], ["Al", 0.2303, 0.6737, 0.2992], ["O", 0.6661, 0.8616, 0.6473], ["O", 0.6291, 0.9863, 0.5669], ["Al", 0.2974, 0.8776, 0.495], ["O", 0.8175, 0.0589, 0.7673], ["Al", 0.7515, 0.3312, 0.4978], ["Al", 0.8096, 0.093, 0.3495], ["O", 0.3616, 0.4361, 0.715], ["Al", 0.6557, 0.0312, 0.4583], ["Al", 0.2157, 0.116, 0.4746], ["O", 0.6172, 0.3607, 0.532], ["O", 0.6709, 0.8422, 0.8539], ["O", 0.45, 0.3879, 0.3727], ["O", 0.8823, 0.8861, 0.4844], ["Al", 0.2623, 0.7389, 0.5998], ["O", 0.3192, 0.1851, 0.5295], ["O", 0.3591, 0.1892, 0.4339], ["Al", 0.0722, 0.8794, 0.6436], ["N", 0.9232, 0.482, 0.4944], ["O", 0.4526, 0.6601, 0.4083], ["O", 0.9335, 0.0262, 0.6741], ["Al", 0.4275, 0.3578, 0.8641], ["Al", 0.8405, 0.9534, 0.8179], ["O", 0.3617, 0.6731, 0.829], ["O", 0.9813, 0.0846, 0.8494], ["O", 0.9073, 0.6741, 0.2186], ["O", 0.1718, 0.0099, 0.3575], ["Al", 0.5382, 0.1843, 0.6827], ["O", 0.1269, 0.1312, 0.7486], ["O", 0.4639, 0.9871, 0.4662], ["O", 0.1816, 0.4509, 0.5224], ["O", 0.5353, 0.296, 0.8463], ["Al", 0.7412, 0.3224, 0.3772], ["O", 0.3659, 0.7039, 0.2602], ["Al", 0.0715, 0.9485, 0.7684], ["Al", 0.5154, 0.6584, 0.8439], ["Al", 0.5325, 0.1017, 0.3146], ["O", 0.9473, 0.0778, 0.3269], ["O", 0.8248, 0.5061, 0.6003], ["Al", 0.2044, 0.4616, 0.7003], ["Al", 0.8886, 0.4702, 0.7724], ["Al", 0.4963, 0.5227, 0.4165], ["Al", 0.2813, 0.0907, 0.2557], ["O", 0.4453, 0.476, 0.4804], ["O", 0.7404, 0.5018, 0.7799], ["O", 0.1292, 0.3772, 0.8515], ["N", 0.3111, 0.9132, 0.5611], ["O", 0.1783, 0.939, 0.4773], ["O", 0.4934, 0.7575, 0.7258], ["O", 0.0958, 0.9713, 0.2623], ["Al", 0.0144, 0.1014, 0.6149], ["O", 0.2648, 0.2302, 0.896], ["O", 0.243, 0.7095, 0.4701], ["O", 0.5972, 0.8478, 0.4808], ["O", 0.3466, 0.2296, 0.3018], ["Al", 0.7941, 0.832, 0.6662], ["O", 0.9988, 0.2517, 0.5957], ["Al", 0.8481, 0.6646, 0.3756], ["O", 0.3719, 0.0073, 0.2817], ["O", 0.823, 0.1227, 0.4928], ["O", 0.5771, 0.6227, 0.7875], ["O", 0.6002, 0.0613, 0.7019], ["O", 0.6679, 0.7214, 0.5552], ["Al", 0.3815, 0.7699, 0.7709], ["Al", 0.1782, 0.5328, 0.8135], ["O", 0.1024, 0.5953, 0.5721], ["Al", 0.009, 0.4547, 0.3639], ["Al", 0.8467, 0.8233, 0.5534], ["O", 0.4019, 0.4331, 0.5751], ["Al", 0.3102, 0.0792, 0.5807], ["O", 0.8976, 0.8026, 0.6232], ["O", 0.1125, 0.5058, 0.313], ["O", 0.0853, 0.1413, 0.4523], ["O", 0.4836, 0.5264, 0.8838], ["Al", 0.4611, 0.3669, 0.5289], ["Al", 0.606, 0.3199, 0.7883], ["O", 0.9054, 0.7825, 0.322], ["O", 0.7431, 0.2779, 0.7753], ["Al", 0.818, 0.1257, 0.559], ["Al", 0.322, 0.1832, 0.3679], ["Al", 0.5176, 0.3772, 0.3126], ["Al", 0.9945, 0.8171, 0.473], ["Al", 0.5799, 0.8111, 0.5464], ["Al", 0.1237, 0.7377, 0.7086], ["N", 0.8875, 0.8407, 0.7854], ["N", 0.4848, 0.1546, 0.6152], ["O", 0.9547, 0.7448, 0.5348], ["O", 0.86, 0.5045, 0.3687], ["Al", 0.3137, 0.2672, 0.7493], ["Al", 0.0016, 0.7787, 0.2669], ["Al", 0.1481, 0.222, 0.8474], ["O", 0.1313, 0.5053, 0.4149], ["O", 0.6971, 0.6696, 0.7037], ["N", 0.5064, 0.9749, 0.7966], ["Al", 0.6648, 0.3205, 0.5942], ["O", 0.3074, 0.3201, 0.8109], ["N", 0.4491, 0.202, 0.7415], ["O", 0.298, 0.7759, 0.3605], ["Al", 0.5481, 0.8862, 0.6782], ["O", 0.3575, 0.1697, 0.2005], ["Al", 0.8428, 0.5044, 0.6646], ["Al", 0.6429, 0.7961, 0.4234], ["O", 0.3973, 0.6979, 0.5575], ["Al", 0.0999, 0.5235, 0.4807], ["O", 0.2335, 0.5806, 0.7502], ["Al", 0.4799, 0.1282, 0.4315], ["O", 0.6899, 0.3424, 0.6662], ["O", 0.6821, 0.6544, 0.4049], ["N", 0.7539, 0.9851, 0.4082], ["O", 0.1482, 0.7713, 0.6428], ["O", 0.8891, 0.0034, 0.57], ["Al", 0.755, 0.6675, 0.7686], ["O", 0.1406, 0.7705, 0.2947], ["O", 0.9809, 0.7489, 0.4164], ["O", 0.1532, 0.0505, 0.6143], ["O", 0.2141, 0.524, 0.6396], ["O", 0.6158, 0.2893, 0.3267], ["O", 0.6122, 0.5239, 0.2777], ["O", 0.0786, 0.8769, 0.7095], ["Al", 0.9755, 0.1378, 0.7268], ["Al", 0.9447, 0.5846, 0.5501], ["N", 0.9625, 0.5693, 0.7144], ["O", 0.4159, 0.8568, 0.6378], ["O", 0.6568, 0.0564, 0.3176], ["Al", 0.6778, 0.0967, 0.7637], ["N", 0.6674, 0.233, 0.4383], ["O", 0.0163, 0.5198, 0.8173], ["Al", 0.3665, 0.5326, 0.5343], ["O", 0.8732, 0.2776, 0.3656], ["O", 0.7572, 0.2517, 0.5599], ["Al", 0.517, 0.608, 0.7247], ["Al", 0.3622, 0.014, 0.7748], ["O", 0.2847, 0.8407, 0.7422], ["Al", 0.2952, 0.6719, 0.4105], ["Al", 0.9045, 0.0439, 0.4567], ["O", 0.2165, 0.9926, 0.8054], ["Al", 0.0167, 0.9737, 0.3226], ["Al", 0.1132, 0.4377, 0.5859], ["O", 0.0486, 0.3113, 0.7135], ["H", 0.355, 0.2506, 0.1887], ["H", 0.4385, 0.7981, 0.2532], ["H", 0.5786, 0.5873, 0.27], ["H", 0.8095, 0.609, 0.2246], ["H", 0.2505, 0.1529, 0.9171], ["H", 0.5151, 0.9764, 0.8346], ["H", 0.6774, 0.8763, 0.8877], ["H", 0.0388, 0.3576, 0.8646]]}, "definitions": "The barrier for holes is the channel's valence edge less the insulator's, and that for electrons is the insulator's conduction edge less the channel's. By our own rule, the glass's valence edge passes over one filled level for every 20 anions, which in oxides usually puts it 0.2 to 0.7 eV under the highest, and with nitrogen can put it further. Its conduction edge passes over up to as many empty levels that are spread over fewer than ten atoms.", "run_times": ["r²SCAN and HSE06 on the channel in our DFT code, 2 runs (3 to 12 atoms): 8 to 30 s each on 16 vCPUs (AMD EPYC, Intel Xeon).", "melt, quench and vibrations of the glass with PET-MAD, 6 runs (124 atoms): 1,336 to 3,092 s each on 4 vCPUs (AMD EPYC, Intel Xeon).", "r²SCAN relaxation of the glass in our DFT code, 6 runs (124 atoms): 96 to 401 s each on 16 vCPUs (AMD EPYC, Intel Xeon).", "levels of the glass in our DFT code, once with HSE06 and twice with dielectric-dependent PBE0, 6 runs (124 atoms): 102 to 258 s each on 16 vCPUs (AMD EPYC, Intel Xeon).", "melt and quench of the film with PET-MAD, 16 runs (150 atoms): 2,369 to 3,642 s each on 4 vCPUs (AMD EPYC).", "relaxation of the sheet on the film with PET-MAD and D3, 16 runs (186 atoms): 298 to 950 s each on 4 vCPUs (AMD EPYC, Intel Xeon).", "r²SCAN+rVV10 relaxation of the stack in our DFT code, 16 runs (186 atoms): 62 to 289 s each on 16 vCPUs (AMD EPYC, Intel Xeon)."]}